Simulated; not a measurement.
{"formula": "Rb2NbS3", "space_group": "P-1", "property": "electric field gradients and quadrupole couplings", "method": {"name": "r²SCAN+rVV10", "program": "dft", "known_error": "In our tests on 74 crystals, 83 quadrupole couplings of various elements lay typically 10% from the measured ones, and within 25% four times in five, though small ones can be far off."}, "notes": ["The gradients are for atoms at rest. Vzz is the tensor's principal value of largest size. A coupling is the size of eQVzz/h, for the isotope's tabulated quadrupole moment Q (Stone, IAEA, INDC(NDS)-0833, 2021). A site's number counts its element's sites in the structure's order.", "The remaining notes are on the crystal's structure and ground state.", "The gap in r²SCAN+rVV10 is typically 20 to 30% too narrow, by our tests."], "caution": "Some of these results are doubtful; see the notes after them.", "values": {"sites": {"Rb1": {"Vzz_1e21_V_per_m2": -2.32, "asymmetry": 0.95, "isotope": "87Rb", "quadrupole_coupling_size_MHz": 7.47, "highest_NQR_line_MHz": 4.26}, "Rb2": {"Vzz_1e21_V_per_m2": -1.7, "asymmetry": 0.92, "isotope": "87Rb", "quadrupole_coupling_size_MHz": 5.5, "highest_NQR_line_MHz": 3.11}, "Nb": {"Vzz_1e21_V_per_m2": -8.95, "asymmetry": 0.58, "Vzz_axis": "at 60° to its shortest bond (to S)", "isotope": "93Nb", "quadrupole_coupling_size_MHz": 69.3, "highest_NQR_line_MHz": 11.2}, "S1": {"Vzz_1e21_V_per_m2": 2.52, "asymmetry": 0.28, "isotope": "33S", "quadrupole_coupling_size_MHz": 4.22, "highest_NQR_line_MHz": 2.14}, "S2": {"Vzz_1e21_V_per_m2": -2.25, "asymmetry": 0.25, "isotope": "33S", "quadrupole_coupling_size_MHz": 3.78, "highest_NQR_line_MHz": 1.91}, "S3": {"Vzz_1e21_V_per_m2": 2.42, "asymmetry": 0.25, "isotope": "33S", "quadrupole_coupling_size_MHz": 4.06, "highest_NQR_line_MHz": 2.05}}}, "structure": {"cell": {"a": 7.019, "b": 7.513, "c": 8.509, "alpha": 74.02, "beta": 68.73, "gamma": 65.91}, "sites": [["Rb", "2i", 0.083, 0.1946, 0.1464], ["Rb", "2i", 0.3393, 0.5659, 0.3075], ["Nb", "2i", 0.3748, 0.053, 0.6714], ["S", "2i", 0.16, 0.3676, 0.7219], ["S", "2i", 0.2708, 0.944, 0.4881], ["S", "2i", 0.3921, 0.823, 0.9093]], "relaxed_in": "r²SCAN+rVV10", "starting_structure": "a calculated one from the Open Quantum Materials Database"}, "ground_state": {"method": "r²SCAN+rVV10", "program": "dft", "energy_above_hull_meV_per_atom": 31, "magnetic_order": "none"}, "notes_on_the_results": {"notes": ["By Löwdin's projections, Nb's d orbitals hold 4.01 electrons, and dxy + dx²−y² − (dxz + dyz)/2 − dz² is −0.24, with z along the axis of Vzz. These counts move charge from anions to cations, so they compare only between sites with like neighbours, and to about 0.03 electron. A positive imbalance makes Vzz more positive, but uneven p orbitals, which aren't counted, often outweigh it.", "Where the asymmetry is near 1, Vzz's sign and axis say little."]}, "run_times": {"this_property": ["r²SCAN+rVV10 single point with electric field gradients (12 atoms, 120 k-points): 15 s on 16 vCPUs (Intel Xeon).", "r²SCAN+rVV10 single point (12 atoms, 120 k-points): 22 s on 16 vCPUs (Intel Xeon).", "Together these used 9.9 vCPU-minutes."]}}